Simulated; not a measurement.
{"formula": "SrMoAsO6", "space_group": "P312", "property": "a calculation that gave no result", "of": {"calculation": "magnetocrystalline anisotropy", "settings": {"functional": "r2SCAN", "self-consistent": false}}, "method": {"name": "magnetocrystalline anisotropy, for the crystal as relaxed in r²SCAN+U (U = 2.7 eV on Mo)", "program": "dft"}, "notes": ["The remaining notes are on the crystal's structure and ground state.", "The gap in r²SCAN+U may be too narrow, but a U on Mo or W can also open a gap in a crystal that is really a metal.", "r²SCAN+U can choose the wrong magnetic order, or give one to a crystal that really has none.", "A U can give moments to a compound with one d electron that really has none, as it does the metal SrVO₃, and VO₂, whose ions really pair."], "structure": {"cell": {"a": 5.12, "c": 5.314}, "sites": [["Sr", "1a", 0, 0, 0], ["Mo", "1d", "1/3", "2/3", 0.5], ["As", "1f", "2/3", "1/3", 0.5], ["O", "6l", 0.4003, 0.0184, 0.3007]], "relaxed_in": "r²SCAN+U (U = 2.7 eV on Mo)", "starting_structure": "a calculated one from the Alexandria database"}, "ground_state": {"method": "r²SCAN+U", "program": "dft", "energy_above_hull_meV_per_atom": 72, "magnetic_order": "antiferromagnetic"}, "notes_on_the_results": {"notes": ["The anisotropy is not settled, since second variation couldn't be solved, and self-consistent runs alone aren't made for an order of so low a symmetry. The finest k-mesh has 75 points, with a smearing of 0.05 eV."]}, "run_times": {"this_calculation": ["r²SCAN single point with force-theorem magnetic anisotropy, stopped by an error (18 atoms, 36 k-points, spin-polarised): 47 s on 16 vCPUs (AMD EPYC).", "r²SCAN single point (18 atoms, 36 k-points, spin-polarised): 45 s on 4 vCPUs (AMD EPYC).", "r²SCAN single point (18 atoms, 75 k-points, spin-polarised): 19 s on 16 vCPUs (AMD EPYC).", "pymatgen, Ewald sums of magnetic dipoles: 1 s on 4 vCPUs (AMD EPYC).", "Together these used 21 vCPU-minutes."]}}